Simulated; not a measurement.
{"formula": "Ba6In5", "space_group": "Immm", "property": "Bader charges", "method": {"name": "r²SCAN, with Bader's analysis of the density", "program": "our DFT code", "known_error": "In our tests on over 100 crystals, our DFT code's and VASP's mean charges of an element differed by 0.01 e in the median, and by about 0.3 e at most, in perchlorates, where our DFT code's match a calculation with all the electrons."}, "notes": ["Sites are numbered by element in the order of the structure's list, and are given only where an element's atoms differ by 0.05 e or more.", "A Bader charge is not an oxidation state: in a salt it's usually smaller, and in an alloy it also counts how the atoms share the space.", "Our own script averages the atoms' charges, and gives any maximum of the density on a bond between two like atoms of a non-metal or metalloid to those atoms.", "Electrons between the atoms, as in an electride, count as an atom's unless the density has a maximum there."], "caution": "The crystal's structure or ground state is in some doubt; see the notes after the results.", "values": {"mean_charges_e": {"Ba": 1.09, "In": -1.31}, "charges_of_unlike_sites_e": {"In1": -1.6, "In2": -1.05, "In3": -1.41}, "mean_basin_volumes_Å3": {"Ba": 34.5, "In": 51.2}}, "structure": {"cell": {"a": 5.986, "b": 8.597, "c": 17.995}, "sites": [["Ba", "4g", 0, 0.246, 0], ["Ba", "8l", 0, 0.2488, 0.3372], ["In", "2b", 0, 0.5, 0.5], ["In", "4i", 0, 0, 0.1729], ["In", "4j", 0.5, 0, 0.3256]], "relaxed_in": "r²SCAN", "starting_structure": "a calculated one from the Alexandria database"}, "ground_state": {"method": "r²SCAN", "program": "our DFT code", "energy_above_hull_meV_per_atom": 51, "magnetic_order": "ferrimagnetic"}, "notes_on_the_results": {"notes": ["The remaining notes are on the crystal's structure and ground state.", "DFT often gives a metal weak moments that the real one lacks, so this one's may not be real."]}, "run_times": {"this_property": ["Our DFT code, r²SCAN single point with Bader charges (11 atoms, 192 k-points, spin-polarised): 70 s on 16 vCPUs (AMD EPYC)."]}}